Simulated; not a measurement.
{"formula": "Au2BiP2", "space_group": "Cmcm", "property": "relaxed structure and formation energy", "method": {"name": "r²SCAN", "program": "our DFT code", "known_error": "On compounds other than oxides and halides in our tests, it missed measured formation enthalpies by 0.06 eV per atom and volumes by 1.6% on average. Its competing phases and elements may have used one too. Put on one zero, their energies agreed within 0.13 meV per atom in nine of ten, but about one magnetic run in fifty ended in another state."}, "notes": ["A learned potential took the relaxation's first steps, and DFT finished it. No distortion of lower symmetry was looked for, except any that an order of spins or orbitals brings, so the crystal may be unstable against one.", "The values with spin–orbit coupling rest on a further run, with no atom moved. All the others leave it out. In our tests on six compounds, our DFT code and VASP differed by 0.01 eV per atom on average in the coupling's effect on the formation energy.", "The hull is built from a list of measured and predicted phases of these elements, in the same method. Most of those were relaxed by a learned potential and then loosely by DFT, which in a few left the potential's cell as it was.", "In our tests the cohesive energies of 22 transition metals missed by 0.4 eV per atom on average, and a compound carries its elements' errors in proportion.", "Without spin–orbit coupling, which lowers free atoms of Tl, Pb, Bi and Po, the cohesive energy is too high.", "The states at the Fermi level are averaged over about 0.1 eV.", "A label such as Au1 counts that element's sites, in the structure's order.", "The formation energy is relative to fcc Au, rhombohedral Bi and black P (measured enthalpies usually start from red P or else from white P, which lies higher).", "Our list of phases has no other structure of this formula, so none was compared."], "values": {"formation_energy_eV_per_atom": -0.132, "energy_above_hull_meV_per_atom": 0, "cohesive_energy_eV_per_atom": 3.31, "band_gap_eV": 0.0, "states_at_fermi_level_per_eV_per_atom": 0.36, "unenhanced_sommerfeld_coefficient_mJ_per_K2_per_mol_of_atoms": 0.84, "density_g_per_cm3": 10.44, "volume_Å3_per_atom": 21.14, "magnetic_order": "none", "formation_energy_with_spin_orbit_eV_per_atom": -0.143, "band_gap_with_spin_orbit_eV": 0.0, "states_at_fermi_level_with_spin_orbit_per_eV_per_atom": 0.36, "dimensions_of_bonding": 3, "is_polar": false, "nearest_neighbours_Å": {"P–P": 2.2, "Au–P": 2.34, "Au–Bi": 2.9}, "neighbours": {"Au1": "2 P at 2.37 Å (180° apart), 4 Bi at 3.27 Å and 2 Au at 3.28 Å", "Au2": "2 P at 2.34 Å (165° apart), 3 Bi (1 at 2.90 and 2 at 3.27 Å) and 2 Au at 3.28 Å", "Bi": "7 Au (1 at 2.90 and 6 at 3.27 Å) and 2 Bi at 3.28 Å", "P": "2 P at 2.20 Å and 2 Au at 2.34 and 2.37 Å"}, "lowest_mixture_of_other_formulas": [{"formula": "AuP", "space_group": "Imma", "share_of_atoms": 0.8, "formation_energy_eV_per_atom": -0.157, "structure_is_from": "Alexandria"}, {"formula": "Bi", "share_of_atoms": 0.2}], "energy_above_that_mixture_meV_per_atom": -6}, "structure": {"cell": {"a": 3.277, "b": 11.455, "c": 11.265}, "sites": [["Au", "4a", 0, 0, 0], ["Au", "4c", 0, 0.2281, 0.25], ["Bi", "4c", 0, 0.4813, 0.25], ["P", "8f", 0, 0.202, 0.0437]], "relaxed_in": "r²SCAN", "before_relaxation": {"source": "a guess, made by putting other elements into another crystal's structure, and relaxing or resizing it with learned potentials", "space_group": "Cmcm", "cell": {"a": 3.295, "b": 11.471, "c": 11.195}, "sites": [["Au", "4a", 0, 0, 0], ["Au", "4c", 0, 0.2238, 0.25], ["Bi", "4c", 0, 0.4778, 0.25], ["P", "8f", 0, 0.2016, 0.0425]]}}, "notes_on_the_results": {"notes": ["The relaxed crystal is itself among the listed phases, one built by analogy with a form of Au₂PbP₂.", "No lower state came from starting with parallel or opposed spins."]}, "run_times": {"relaxation_and_ground_state": ["The learned potential PET-MAD, first guess at the structure, which DFT may not use (10 atoms): 15 s on 4 vCPUs (Intel Xeon).", "Our DFT code, r²SCAN single point, 8 runs (10 atoms): from 11 s (180 k-points, light settings) to 32 s (180 k-points, spin-polarised, light settings) on 4 vCPUs (AMD EPYC), summing to 3.2 min.", "Our DFT code, r²SCAN single point, 4 runs (20 atoms, 96 k-points, spin-polarised, light settings): 18 to 21 s each on 16 vCPUs (AMD EPYC), summing to 79 s.", "Our DFT code, r²SCAN relaxation, 2 runs (10 atoms, 6 steps): 14 s (192 k-points) and 18 s (450 k-points) on 16 vCPUs (AMD EPYC).", "Our DFT code, r²SCAN single point with band energies (10 atoms, 240 k-points, bands at 206 k-points): 13 s on 16 vCPUs (AMD EPYC).", "Our DFT code, r²SCAN single point with density of states (10 atoms, 96 k-points, 768-point k-mesh for the density of states): 11 s on 16 vCPUs (AMD EPYC).", "Our DFT code, r²SCAN+SOC single point with density of states (10 atoms, 96 k-points, 768-point k-mesh for the density of states): 32 s on 16 vCPUs (AMD EPYC).", "Together these used 58 vCPU-minutes."]}}